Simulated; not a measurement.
{"series": "infrared bands: on hydroxylated monoclinic HfO₂(001), with 7.6 bridging OH per nm²: HfCl₄ loses one Cl after another, the first as it arrives from the gas", "what_changes": "the number of ligands already lost", "about": "These values are gathered from the members' own records, and the series may have further members that aren't given here. A pair of members is compared in the methods that have both. The methods disagree on it if two put it in opposite orders, each by more than any stated margin, and it's otherwise too close to tell if one is within that margin. Signs are counted likewise. A percentage is null where the mean size is within the margin. Agreement between methods doesn't show that they're right.", "quantities": [{"quantity": "the harmonic wavenumber of the highest heavy-atom stretch of Hal on M, after the step, in cm⁻¹", "methods_and_checks": ["Plane-wave PAW DFT on slabs in VASP 6.6.1, with each method's force constants at its own minimum, for the atoms around the named group alone. In the quantity's name, M stands for an added group's central atom, A for one of the face's own atoms other than C, N, O or a chalcogen, and Hal for a halogen. A mean is over r²SCAN+rVV10's modes of that motion, by our code's assignment, whatever their phase or intensity, so neither it nor a highest mode need be where a member's band peaks. The other methods' modes are matched to those. Anharmonicity, which these values lack, lowers a stretch of H by about 4%, or more if it's hydrogen-bonded. Against 27 measured bands of groups on oxides and nitrides, mostly as powders or films, r²SCAN+rVV10's wavenumbers (with anharmonicity for stretches of H, and otherwise harmonic) are a median 1.5% off, or 27 cm⁻¹, with 11 too high. 25 are within 6%, and the worst is 9% off. Of 24 differences of 20 cm⁻¹ or more between like bands, 19 have the right sign, and their median error is 60%. 2 more measured bands couldn't be matched with a calculated one. 1 hadn't finished, and couldn't turn the verdict. That missed our marks, which were a median of 2.5%, nine in ten within 6%, four signs in five, and differences to 50%."], "members": [{"member": "0", "note": "Here it's the highest heavy-atom stretch of Cl on Hf.", "r²SCAN+rVV10": 338.0, "rev-vdW-DF2": 332.0, "PBEsol": 339.0}, {"member": "1", "note": "Here it's the highest heavy-atom stretch of Cl on Hf.", "r²SCAN+rVV10": 369.0, "rev-vdW-DF2": 361.0, "PBEsol": 366.0}, {"member": "2", "note": "Here it's the highest heavy-atom stretch of Cl on Hf.", "r²SCAN+rVV10": 373.0, "rev-vdW-DF2": 364.0, "PBEsol": 368.0}], "agreement": {"margin": 10.0, "all methods": {"on_each_member's_sign": {"agree": 3, "disagree": 0}, "on_each_pair's_order": {"agree": 2, "disagree": 0, "too_close_to_tell": 1}}, "rev-vdW-DF2 against r²SCAN+rVV10": {"on_each_member's_sign": {"agree": 3, "disagree": 0}, "on_each_pair's_order": {"agree": 2, "disagree": 0, "too_close_to_tell": 1}, "mean_difference": -7.67, "mean_absolute_difference_as_percent_of_the_mean_size": 2.1, "mean_absolute_difference_in_changes_between_members_as_percent_of_their_mean_size": 8.6}, "PBEsol against r²SCAN+rVV10": {"on_each_member's_sign": {"agree": 3, "disagree": 0}, "on_each_pair's_order": {"agree": 2, "disagree": 0, "too_close_to_tell": 1}, "mean_difference": -2.33, "mean_absolute_difference_as_percent_of_the_mean_size": 0.8, "mean_absolute_difference_in_changes_between_members_as_percent_of_their_mean_size": 17.1}}}]}